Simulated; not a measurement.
{"formula": "RbTi2(PO4)3", "space_group": "R-3c", "property": "effective masses", "method": {"name": "r²SCAN without spin–orbit coupling or phonons, as the bare bands' conductivity masses, averaged over each edge's carriers at 300 K", "program": "The DFT code and BoltzTraP2 26.3.1"}, "notes": ["A carrier's mass is the harmonic mean over directions.", "The distance to the next band is the least at one k-point, among the states within 0.1 eV of the edge.", "Coordinates of k are in the reciprocal axes of the conventional cell.", "The remaining notes are on the crystal's structure and ground state.", "In a wide-gap oxide of Ti, V, Nb, Ta, Mo or W, the gap in r²SCAN is typically 0 to 15% below the measured edge of absorption, by our tests."], "caution": "Some of these results are doubtful; see the notes after them.", "structure": {"cell": {"a": 8.335, "c": 23.659}, "sites": [["Rb", "6b", 0, 0, 0], ["Ti", "12c", 0, 0, 0.1511], ["P", "18e", 0.2794, 0, 0.25], ["O", "36f", 0.0314, 0.2011, 0.898], ["O", "36f", 0.0657, 0.2121, 0.1995]], "relaxed_in": "r²SCAN", "starting_structure": "a measured one from the Crystallography Open Database"}, "values": {"electron_mass_mₑ": 9.8, "electron_masses_by_direction_mₑ": {"in the ab plane": 11, "along c": 8.0}, "electron_density_of_states_mass_mₑ": 13, "effective_density_of_conduction_states_at_300_K_per_cm3": 1.1e+21, "conduction_bottom_at": "near k = (0, 0, 0.9)", "distance_to_the_next_conduction_band_eV": 0.0, "hole_mass_mₑ": 3.2, "hole_masses_by_direction_mₑ": {"in the ab plane": 2.6, "along c": 6.0}, "hole_density_of_states_mass_mₑ": 3.0, "effective_density_of_valence_states_at_300_K_per_cm3": 1.3e+20, "valence_top_at": "Γ", "distance_to_the_next_valence_band_eV": 0.02}, "ground_state": {"method": "r²SCAN", "program": "dft", "energy_above_hull_meV_per_atom": 0, "magnetic_order": "none"}, "notes_on_the_results": {"notes": ["The interpolation failed our checks on a uniform k-mesh of 125 points, so these masses are from one of 343, with any finer points near the band edges."], "on_the_method": {"known_error": "We have no test on bands as narrow as its electrons' and holes', whose masses depend strongly on the functional, and whose real carriers often hop as small polarons."}}, "run_times": {"this_property": ["r²SCAN single point with band energies, 12 runs (36 atoms, 25 k-points): from 8 s (bands at 10 k-points) to 77 s (bands at 320 k-points) on 16 vCPUs, summing to 8.3 min.", "r²SCAN single point with band energies, 2 runs (36 atoms, 25 k-points, bands at 1 k-point): 10 to 11 s each on 4 vCPUs (AMD EPYC).", "BoltzTraP2, band interpolation and Boltzmann transport, 2 runs (36 atoms, 20 bands): 13 s (179 irreducible k-points) and 60 s (922 irreducible k-points) on 4 vCPUs (Intel Xeon).", "Together these used 2.3 vCPU-hours."]}}